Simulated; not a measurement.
{"formula": "V5Mo4Mn", "space_group": "P4/mmm", "property": "relaxed structure and formation energy", "method": {"name": "r²SCAN", "program": "dft", "known_error": "On magnetic metals in our tests, it missed measured formation enthalpies by 0.08 eV per atom and volumes by 2% on average. Its competing phases and elements may have used any of our builds. Put on one zero, their energies agreed within 0.13 meV per atom in nine of ten, but about one magnetic run in fifty ended in another state."}, "notes": ["A learned potential took the relaxation's first steps, and DFT finished it. No distortion of lower symmetry was looked for, except any that an order of spins or orbitals brings, so the crystal may be unstable against one.", "The hull is built from a list of measured and predicted phases of these elements, in the same method. Most of those were relaxed by a learned potential and then loosely by DFT, which in a few left the potential's cell as it was.", "In our tests the cohesive energies of 22 transition metals missed by 0.4 eV per atom on average, and a compound carries its elements' errors in proportion.", "The states at the Fermi level are averaged over about 0.1 eV.", "A label such as V1 counts that element's sites, in the structure's order.", "The formation energy is relative to bcc V, bcc Mo and antiferromagnetic δ-Mn (lower in r²SCAN than its usual form).", "Our list of phases has no other structure of this formula, so none was compared.", "r²SCAN can give a metal moments that are too large, or that the real one lacks, and can choose the wrong order."], "structure": {"cell": {"a": 3.05, "c": 15.211}, "sites": [["V", "1a", 0, 0, 0], ["V", "2g", 0, 0, 0.2016], ["V", "2g", 0, 0, 0.4015], ["Mo", "2h", 0.5, 0.5, 0.1007], ["Mo", "2h", 0.5, 0.5, 0.3024], ["Mn", "1d", 0.5, 0.5, 0.5]], "relaxed_in": "r²SCAN", "before_relaxation": {"source": "a calculated one from the Alexandria database", "space_group": "P4/mmm", "cell": {"a": 3.037, "c": 15.204}, "sites": [["V", "1a", 0, 0, 0], ["V", "2g", 0, 0, 0.2043], ["V", "2g", 0, 0, 0.4072], ["Mo", "2h", 0.5, 0.5, 0.102], ["Mo", "2h", 0.5, 0.5, 0.3057], ["Mn", "1d", 0.5, 0.5, 0.5]]}}, "values": {"formation_energy_eV_per_atom": -0.127, "energy_above_hull_meV_per_atom": 22, "cohesive_energy_eV_per_atom": 5.04, "band_gap_eV": 0.0, "states_at_fermi_level_per_eV_per_atom": 0.62, "unenhanced_sommerfeld_coefficient_mJ_per_K2_per_mol_of_atoms": 1.47, "density_g_per_cm3": 8.14, "volume_Å3_per_atom": 14.15, "magnetic_order": "ferrimagnetic", "kind_of_order_is_decided_in_this_method": true, "net_moment_μB_per_formula_unit": 0.37, "dimensions_of_bonding": 3, "is_polar": false, "nearest_neighbours_Å": {"V–Mn": 2.63, "V–Mo": 2.63}, "neighbours": {"V1": "8 Mo at 2.65 Å and 6 V (4 at 3.05 and 2 at 3.07 Å)", "V2": "8 Mo at 2.65 Å and 6 V (1 at 3.04, 4 at 3.05 and 1 at 3.07 Å)", "V3": "4 Mn at 2.63 Å, 4 Mo at 2.63 Å and 6 V (1 at 3.00, 1 at 3.04 and 4 at 3.05 Å)", "Mo1": "8 V at 2.65 Å and 6 Mo (4 at 3.05, 1 at 3.06 and 1 at 3.07 Å)", "Mo2": "8 V (4 at 2.63 and 4 at 2.65 Å), 1 Mn at 3.01 Å and 5 Mo (4 at 3.05 and 1 at 3.07 Å)", "Mn": "8 V at 2.63 Å, 2 Mo at 3.01 Å and 4 Mn at 3.05 Å"}, "lowest_mixture_of_other_formulas": [{"formula": "VMo", "space_group": "Pm-3m", "share_of_atoms": 0.8, "formation_energy_eV_per_atom": -0.13, "structure_is_from": "OQMD"}, {"formula": "VMn", "space_group": "Pm-3m", "share_of_atoms": 0.2, "formation_energy_eV_per_atom": -0.224, "structure_is_from": "the Materials Project"}], "energy_above_that_mixture_meV_per_atom": 22}, "run_times": {"relaxation_and_ground_state": ["The learned potential PET-OMat, first guess at the structure, which DFT may not use (10 atoms): 13 s on 4 vCPUs (AMD EPYC).", "r²SCAN single point (10 atoms, 64 k-points, spin-polarised): 25 s on 4 vCPUs (AMD EPYC).", "r²SCAN single point (20 atoms, 128 k-points, spin-polarised, light settings): 1.8 min on 16 vCPUs (AMD EPYC).", "r²SCAN relaxation, 3 runs (10 atoms): from 12 s (676 k-points, 4 steps) to 23 s (676 k-points, spin-polarised, 4 steps) on 16 vCPUs (AMD EPYC), summing to 56 s.", "r²SCAN relaxation (10 atoms, 288 k-points, 6 steps): 27 s on 4 vCPUs (AMD EPYC).", "r²SCAN single point, 9 runs (10 atoms): from 9 s (256 k-points, light settings) to 29 s (256 k-points, spin-polarised, light settings) on 4 vCPUs (AMD EPYC), summing to 3.0 min.", "r²SCAN single point, 6 runs (spin-polarised): from 13 s (10 atoms, 676 k-points) to 47 s (20 atoms, 128 k-points, light settings) on 16 vCPUs (AMD EPYC), summing to 3.0 min.", "r²SCAN relaxation, 2 runs (20 atoms, 144 k-points, spin-polarised, 7 steps): 2.4 to 2.5 min each on 16 vCPUs (AMD EPYC).", "r²SCAN single point with band energies (10 atoms, 676 k-points, bands at 162 k-points, spin-polarised): 22 s on 16 vCPUs (AMD EPYC).", "Together these used 3.2 vCPU-hours."]}}